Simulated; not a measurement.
{"formula": "Tl2Ca2PuO6", "space_group": "C2/m", "property": "magnetic ground state among collinear orders", "method": {"name": "r²SCAN", "program": "dft", "known_error": "On compounds of Ce, Yb and the actinides in our tests, it told rightly whether a magnet has a net moment or is an antiferromagnet in 29 of 41, and gave moments to 30 of 43 that have no magnetic order."}, "notes": ["The moments are spins alone, and a site's is that within a sphere whose radius is about 0.4 of its atom's shortest bond.", "A label such as O2 counts that element's sites, in the structure's order.", "The values with spin–orbit coupling rest on a further run, with no atom moved and the spins started along c. All the others leave it out. A small change in an actinide's spin doesn't show that the coupling matters little.", "A partly filled 5f shell has several states in r²SCAN, and a calculation can end in one that is up to 0.1 eV per atom above the lowest, with another gap and another ranking of the magnetic orders.", "The moments on plutonium are the spins alone, without the orbital moment, which opposes the spin and is usually as large or larger. The real moments on plutonium, and their order, may be quite different, or they may vanish.", "r²SCAN puts the filled 5f levels of plutonium too high and the empty ones too low, so the real gap may be much wider than r²SCAN's, as it was by 1.5 to 2 eV in our tests of three dioxides."], "caution": "Some of these results are doubtful; see the notes after them.", "values": {"magnetic_order": "ferromagnetic", "kind_of_order_is_decided_in_this_method": false, "net_moment_μB_per_formula_unit": 2.0, "magnetisation_T": 0.12, "site_moments_μB": {"Pu": 2.05, "O2": -0.09}, "with_spin_orbit": {"sizes_of_spin_moments_μB": {"Pu": 1.86}, "net_spin_moment_μB_per_formula_unit": 1.86}, "without_it_on_the_same_k_points": {"sizes_of_spin_moments_μB": {"Pu": 2.05}, "net_spin_moment_μB_per_formula_unit": 2.0}, "list_of_orders": [{"order": "parallel spins", "energy_meV_per_magnetic_atom": 0}, {"order": "spins opposed in none of the Pu–Pu pairs at 5.93 Å and all at 6.71 Å", "energy_meV_per_magnetic_atom": 0.1}, {"order": "spins opposed in all of the Pu–Pu pairs at 5.93 Å and all at 6.71 Å", "energy_meV_per_magnetic_atom": 0.3}, {"order": "spins opposed in half of the Pu–Pu pairs at 5.93 Å and none at 6.71 Å", "energy_meV_per_magnetic_atom": 0.6}]}, "structure": {"cell": {"a": 6.04, "b": 10.21, "c": 6.71, "beta": 108.37}, "sites": [["Tl", "4g", 0, 0.1667, 0], ["Ca", "4h", 0, 0.3377, 0.5], ["Pu", "2c", 0, 0, 0.5], ["O", "4i", 0.2331, 0, 0.3147], ["O", "8j", 0.202, 0.1485, 0.6636]], "relaxed_in": "r²SCAN", "starting_structure": "a calculated one from the Alexandria database"}, "ground_state": {"method": "r²SCAN", "program": "dft", "energy_above_hull_meV_per_atom": 77}, "notes_on_the_results": {"notes": ["By their coarse meshes of k-points, the list's energies can be several meV off.", "The lowest orders that were compared lie within 1 meV per magnetic atom of each other, so in this method the crystal would order only below about 10 K, if at all, unless other pairs of spins couple more strongly.", "The magnetic order is undecided, since the lowest states are too close to rank with confidence. One of them has opposed spins and no net moment, and the values are for another.", "This is the lowest state found from seven collinear starts. The list's distances and energies, per Pu, are from rougher runs with fewer k-points, on the structure relaxed from parallel spins. With the full k-points, and relaxed only where that promised a gain, the best other state lies 0.1 meV per Pu higher. The gap depends on the order: in r²SCAN and on the same k-points, another state, with opposed spins and no net moment, has a gap that is 0.12 eV wider. In the rougher runs, an opposed order at +0.9 meV per Pu has a gap in r²SCAN that is 0.21 eV wider than parallel spins'. The list leaves out further states, from +0.9 up."]}}